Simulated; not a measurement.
{"material": "amorphous SiO₂/largely crystalline HfO₂ with an oxide layer of 50% Al and 50% Ca, at 3.6×10¹⁴ cations/cm²", "family": "thinner and thicker dipole layers between amorphous silica and largely crystalline hafnia", "design": {"dopant": "Al", "codopant": "Ca", "share": 50, "cations": 4}, "added_cations_1e14_per_cm2": {"Al": 1.81, "Ca": 1.81}, "method": "Learned potentials made this structure. NEP89 quenched the two films, and PET-MAD relaxed them, and then, with every mass set to 25 u, melted the middle of the stack at 5000 K, held it at 3200 K for 4.5 ps, cooled it to 1400 K in 9 ps and then to 100 K, and relaxed it. r²SCAN at 500 eV (PAW, Γ point, dipole correction) then relaxed it for up to 12 steps, towards 0.12 eV/Å. Atoms tagged 0 stayed where the potentials put them, and those tagged 2 moved as one body. The undoped stacks' and crystalline oxides' values were calculated beforehand in the DFT code, with the same PAW files. A threshold shift is the vacuum step of a blank, which is the same stack with a layer of HfO₂, less this stack's. The blank's layer has as many cations as this one. What HSE06 adds to the blank is taken from a blank with eight. No cell was tested for whether bonds still join the silica to the hafnia.", "check_against_measurements": "At this dose the method failed its check. With La, Al and Y, mean shifts from the blank were 0.165 V off, where predicting no shift gives 0.166, though the three came out in the measured order. From the stack with no layer, which wasn't the check's zero, they were 0.05 V off. The measured values were interpolated or scaled from other doses, and the other elements and quantities are unchecked at this one. Measured with Al alone, in other stacks: +40 mV for each 10¹⁴/cm² (Suarez-Segovia et al., IEEE Electron Device Letters), and +0.12 V for 0.56 nm of its oxide (Zheng et al., IEEE Transactions on Electron Devices, 2022). No measured shift was compared for Ca.", "limits": "There is no silicon channel, gate metal or fixed charge, and the layer was put at the interface by hand. The potentials have no explicit long-range electrostatics. PET-MAD's energies favour large dipoles more than r²SCAN's do, so it probably exaggerates differences between layers. The slab's free faces can set its gap. The melt's height is fixed by an assumed volume for each oxide, which the added thickness mostly repeats.", "note": "This is one small glass. Its step scatters from glass to glass by 0.6 to 1.2 V, depending on the layer, so only the mean of many is a prediction. A state's shares are as the DFT code divides it among the atoms, and another division would give other shares.", "zero_of_the_shifts": "The blank only adds HfO₂ to HfO₂, which should shift nothing, yet its vacuum step lies 0.21 ± 0.05 V from that of the stack with no layer, for an unknown cause. So the zero of these shifts is unsure by about that much, and those from the blank were mostly more negative than the measured ones.", "threshold_shift_of_all_cells_V": {"mean": -0.305, "standard_error": 0.076, "cells": 128, "mean_from_the_stack_with_no_layer": -0.091}, "r2SCAN": {"vacuum_step_hafnia_less_silica_eV": -1.264, "slab_gap_eV": 4.358, "highest_filled_state_shares": {"O": 0.96, "Si": 0.0, "Hf": 0.04, "Al": 0.0, "Ca": 0.0}, "lowest_empty_state_shares": {"O": 0.4, "Si": 0.0, "Hf": 0.58, "Al": 0.0, "Ca": 0.01}, "threshold_shift_V": -0.442, "largest_force_left_eV_per_angstrom": 0.091, "dopants": {"Al": {"effective_coordination_number": 3.95, "oxygen_bond_angstrom": 1.766, "share_of_its_oxygens_on_Si": 0.5, "share_of_its_oxygens_on_Hf": 0.62}, "Ca": {"effective_coordination_number": 5.55, "oxygen_bond_angstrom": 2.359, "share_of_its_oxygens_on_Si": 0.33, "share_of_its_oxygens_on_Hf": 0.83}}, "Si_O_Si_bridges": 41, "oxygens_on_one_Si": 13, "O_O_bonds": 0}, "structure_from_the_learned_potentials": {"cell_angstrom": [10.5, 10.5, 28.0], "elements": "O O O O O Si Si O Si Si Si Si O O O O O O Si O O O Si O Si Si O Si Si O O O O O O Si O O O O Si O O O O Si Si Si O O O Si Si Si O O O O O O O Si O O O Si O O Si Si O O Hf Hf O Hf Hf O Hf O O O O O Hf O O O O Hf O O Hf Hf Hf Hf Hf O Hf O O Hf Hf O O O O O O O O Hf O O Hf O Hf O O O O O Hf O O Hf O O O O O Hf O O O O Hf O Hf O O O Hf O O O Al O O Ca Al O Ca", "tags": "111000101010110100111100010011000101110011101011010100111101110001110000212121122211121111122121111122212111222222222221211111122122211121121222111111111", "positions_angstrom": [[7.284, 0.616, 10.029], [1.111, 8.236, 9.981], [10.424, 8.101, 12.365], [3.056, 2.138, 5.545], [9.836, 2.84, 7.838], [6.588, 8.017, 8.794], [8.979, 8.128, 13.165], [6.633, 6.939, 7.59], [2.728, 8.257, 9.656], [5.746, 5.693, 7.102], [5.68, 4.423, 13.18], [9.728, 3.36, 6.283], [9.418, 9.687, 10.619], [3.985, 1.623, 13.978], [7.892, 8.933, 8.64], [1.19, 10.338, 11.665], [4.562, 0.267, 6.712], [6.863, 2.815, 7.778], [6.552, 6.8, 11.689], [2.665, 1.941, 11.673], [7.812, 2.581, 11.704], [6.411, 7.154, 10.127], [1.737, 2.535, 6.378], [1.404, 1.349, 7.455], [3.181, 6.99, 6.958], [0.515, 5.198, 10.328], [0.522, 5.616, 8.787], [4.098, 9.515, 7.579], [0.315, 9.078, 11.144], [4.322, 9.381, 13.68], [2.936, 9.624, 8.73], [5.341, 8.984, 8.468], [10.031, 4.957, 6.408], [0.006, 2.156, 12.411], [1.696, 6.51, 6.557], [1.114, 1.448, 11.455], [3.337, 8.338, 11.189], [5.957, 7.894, 15.188], [3.284, 7.019, 8.592], [5.412, 4.876, 8.464], [4.98, 9.219, 15.168], [0.633, 1.77, 9.919], [6.582, 5.202, 12.066], [1.871, 3.975, 7.147], [4.332, 3.743, 12.498], [6.883, 3.196, 6.183], [5.7, 6.302, 15.534], [4.099, 2.085, 12.439], [3.531, 8.483, 6.456], [4.364, 6.233, 16.504], [0.426, 2.668, 5.423], [3.87, 8.092, 12.748], [5.512, 3.273, 8.578], [0.095, 1.511, 8.41], [9.71, 4.567, 10.924], [7.905, 7.507, 12.135], [1.77, 5.383, 11.202], [9.133, 7.12, 14.393], [6.562, 4.777, 6.053], [8.13, 1.525, 15.134], [5.416, 1.278, 11.908], [8.481, 10.202, 9.423], [9.449, 0.382, 8.312], [4.343, 6.039, 6.378], [8.344, 2.953, 5.575], [6.649, 1.804, 10.955], [5.717, 2.814, 10.07], [5.259, 7.352, 12.434], [0.892, 5.282, 7.248], [4.426, 1.811, 6.336], [4.299, 2.592, 7.759], [5.72, 2.302, 5.488], [7.45, 1.698, 22.147], [0.199, 3.148, 18.369], [2.197, 0.555, 22.567], [0.352, 7.615, 18.414], [3.949, 1.705, 22.147], [6.801, 6.773, 18.206], [6.265, 2.089, 15.579], [2.194, 5.808, 22.575], [0.446, 2.958, 20.568], [9.197, 8.248, 22.516], [0.903, 8.59, 16.737], [2.16, 9.806, 18.839], [4.097, 3.296, 18.362], [5.701, 0.554, 22.57], [5.106, 5.498, 14.241], [2.915, 7.272, 13.795], [2.181, 3.853, 18.817], [10.124, 2.524, 15.046], [4.126, 3.22, 16.328], [0.444, 5.483, 20.76], [3.944, 6.958, 22.144], [0.763, 0.162, 17.256], [9.197, 9.616, 21.038], [7.429, 4.819, 17.913], [7.507, 8.598, 18.246], [2.203, 6.815, 18.054], [9.625, 5.656, 15.515], [1.488, 3.14, 14.355], [9.194, 5.806, 22.577], [0.446, 1.701, 22.148], [5.698, 9.619, 21.042], [6.742, 3.093, 17.162], [5.696, 5.81, 22.574], [4.573, 1.447, 18.354], [7.994, 9.443, 16.582], [5.54, 4.594, 18.918], [7.449, 0.233, 20.749], [5.696, 2.996, 22.522], [9.197, 2.993, 22.53], [2.196, 9.622, 21.038], [2.193, 8.249, 22.51], [0.446, 8.209, 20.557], [7.447, 6.955, 22.147], [0.446, 0.236, 20.752], [9.196, 4.365, 21.055], [7.456, 2.956, 20.568], [5.693, 8.251, 22.516], [5.64, 9.308, 18.787], [3.947, 8.21, 20.558], [9.574, 3.804, 16.53], [2.465, 7.202, 16.079], [8.555, 9.571, 13.683], [10.16, 1.292, 18.455], [2.78, 2.139, 15.441], [9.56, 6.485, 17.43], [7.451, 8.205, 20.56], [3.946, 5.482, 20.761], [1.073, 2.306, 16.687], [3.95, 0.236, 20.754], [5.696, 4.37, 21.052], [2.198, 2.996, 22.522], [3.867, 8.787, 16.339], [9.118, 4.293, 18.969], [1.11, 5.886, 15.378], [0.445, 6.957, 22.144], [9.4, 4.101, 13.889], [3.939, 10.179, 17.971], [9.195, 0.55, 22.568], [5.531, 0.123, 15.777], [7.448, 5.482, 20.76], [2.194, 4.369, 21.051], [3.948, 2.958, 20.565], [7.126, 5.579, 15.965], [6.386, 3.279, 14.033], [8.659, 10.31, 15.233], [9.394, 9.064, 18.876], [2.658, 0.457, 16.532], [4.524, 6.801, 18.738], [9.238, 3.424, 12.206], [10.34, 0.424, 15.471], [2.259, 5.096, 13.331]]}, "structure_after_r2SCAN": {"cell_angstrom": [10.5, 10.5, 28.0], "elements": "O O O O O Si Si O Si Si Si Si O O O O O O Si O O O Si O Si Si O Si Si O O O O O O Si O O O O Si O O O O Si Si Si O O O Si Si Si O O O O O O O Si O O O Si O O Si Si O O Hf Hf O Hf Hf O Hf O O O O O Hf O O O O Hf O O Hf Hf Hf Hf Hf O Hf O O Hf Hf O O O O O O O O Hf O O Hf O Hf O O O O O Hf O O Hf O O O O O Hf O O O O Hf O Hf O O O Hf O O O Al O O Ca Al O Ca", "tags": "111000101010110100111100010011000101110011101011010100111101110001110000212121122211121111122121111122212111222222222221211111122122211121121222111111111", "positions_angstrom": [[7.268, 0.591, 9.923], [1.108, 8.213, 9.912], [10.37, 7.91, 12.189], [3.056, 2.138, 5.545], [9.836, 2.84, 7.838], [6.588, 8.017, 8.794], [9.006, 7.961, 13.116], [6.633, 6.939, 7.59], [2.722, 8.25, 9.628], [5.746, 5.693, 7.102], [5.789, 4.188, 13.075], [9.728, 3.36, 6.283], [9.411, 9.678, 10.605], [3.916, 1.257, 13.772], [7.892, 8.933, 8.64], [1.182, 10.232, 11.66], [4.562, 0.267, 6.712], [6.863, 2.815, 7.778], [6.557, 6.574, 11.618], [2.693, 1.828, 11.505], [7.886, 2.455, 11.629], [6.534, 7.12, 10.109], [1.737, 2.535, 6.378], [1.404, 1.349, 7.455], [3.181, 6.99, 6.958], [0.558, 5.154, 10.312], [0.522, 5.616, 8.787], [4.098, 9.515, 7.579], [0.289, 9.003, 11.088], [4.64, 9.17, 13.483], [2.936, 9.624, 8.73], [5.341, 8.984, 8.468], [10.031, 4.957, 6.408], [0.058, 2.033, 12.436], [1.696, 6.51, 6.557], [1.137, 1.337, 11.422], [3.353, 8.344, 11.137], [6.208, 7.683, 15.017], [3.284, 7.019, 8.592], [5.412, 4.876, 8.464], [5.257, 9.026, 14.985], [0.596, 1.725, 9.93], [6.648, 4.96, 11.914], [1.871, 3.975, 7.147], [4.39, 3.531, 12.471], [6.883, 3.196, 6.183], [5.93, 6.101, 15.396], [4.109, 1.886, 12.314], [3.531, 8.483, 6.456], [4.597, 6.069, 16.361], [0.426, 2.668, 5.423], [3.951, 7.958, 12.627], [5.512, 3.273, 8.578], [0.095, 1.511, 8.41], [9.779, 4.461, 10.887], [7.82, 7.263, 12.285], [1.838, 5.34, 11.145], [9.347, 7.06, 14.383], [6.562, 4.777, 6.053], [8.396, 1.388, 14.975], [5.445, 1.137, 11.769], [8.491, 10.19, 9.4], [9.449, 0.382, 8.312], [4.343, 6.039, 6.378], [8.344, 2.953, 5.575], [6.677, 1.748, 10.883], [5.75, 2.82, 10.068], [5.129, 6.953, 12.212], [0.892, 5.282, 7.248], [4.426, 1.811, 6.336], [4.299, 2.592, 7.759], [5.72, 2.302, 5.488], [7.769, 1.448, 21.95], [0.495, 2.932, 18.169], [2.516, 0.304, 22.369], [0.615, 7.391, 18.259], [4.269, 1.454, 21.95], [7.063, 6.574, 18.012], [6.534, 1.902, 15.501], [2.513, 5.558, 22.377], [0.766, 2.708, 20.371], [9.516, 7.998, 22.319], [1.162, 8.382, 16.571], [2.46, 9.565, 18.662], [4.443, 3.06, 18.186], [6.021, 0.304, 22.373], [5.277, 5.294, 14.129], [3.0, 7.215, 13.725], [2.508, 3.582, 18.582], [10.358, 2.355, 14.846], [4.474, 2.986, 16.134], [0.764, 5.233, 20.563], [4.264, 6.708, 21.947], [1.023, -0.053, 17.06], [9.517, 9.365, 20.84], [7.759, 4.642, 17.75], [7.802, 8.384, 18.064], [2.45, 6.608, 17.906], [9.867, 5.494, 15.359], [1.727, 3.041, 14.204], [9.514, 5.556, 22.38], [0.766, 1.451, 21.95], [6.018, 9.369, 20.844], [7.087, 2.891, 17.048], [6.016, 5.56, 22.376], [4.947, 1.221, 18.139], [8.255, 9.294, 16.426], [5.856, 4.38, 18.731], [7.769, -0.017, 20.552], [6.016, 2.746, 22.324], [9.517, 2.742, 22.332], [2.516, 9.372, 20.841], [2.513, 7.999, 22.313], [0.765, 7.959, 20.36], [7.767, 6.705, 21.949], [0.765, -0.014, 20.554], [9.516, 4.115, 20.858], [7.776, 2.706, 20.371], [6.012, 8.0, 22.319], [5.938, 9.085, 18.596], [4.267, 7.96, 20.361], [9.841, 3.647, 16.366], [2.69, 7.046, 15.927], [8.624, 9.446, 13.532], [10.462, 1.078, 18.283], [3.003, 2.008, 15.308], [9.762, 6.288, 17.305], [7.771, 7.955, 20.363], [4.265, 5.232, 20.564], [1.27, 2.096, 16.452], [4.27, -0.014, 20.557], [6.016, 4.12, 20.855], [2.518, 2.745, 22.324], [4.116, 8.635, 16.137], [9.442, 4.074, 18.795], [1.347, 5.707, 15.237], [0.764, 6.707, 21.946], [9.546, 4.015, 13.787], [4.23, 9.97, 17.807], [9.515, 0.299, 22.37], [5.816, -0.062, 15.56], [7.768, 5.232, 20.563], [2.513, 4.118, 20.853], [4.268, 2.708, 20.368], [7.342, 5.354, 15.797], [6.497, 3.026, 13.9], [8.885, 10.165, 15.072], [9.697, 8.863, 18.691], [2.93, 0.34, 16.443], [4.802, 6.568, 18.567], [9.292, 3.315, 12.148], [10.584, 0.215, 15.273], [2.487, 4.972, 13.218]]}, "run_times": ["melt and quench of 2 cells with the learned potential PET-MAD, 64 runs (153 atoms): 3,004 to 7,152 s each on 4 vCPUs (AMD EPYC).", "r²SCAN relaxation, 128 runs (153 atoms): 80 to 699 s each on 16 vCPUs (AMD EPYC, Intel Xeon).", "HSE06 single point, 4 runs (153 atoms): 375 to 753 s each on 16 vCPUs (AMD EPYC, Intel Xeon)."]}